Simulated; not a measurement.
{"formula": "Ba2Mg12Sn7", "space_group": "P-3", "property": "band gap", "method": {"name": "HSE06, without phonons or spin–orbit coupling, but for the values that name the coupling", "program": "dft"}, "notes": ["The change that spin–orbit coupling makes to the gap is from HSE06 made self-consistent with it.", "In our tests on 16 gaps under 4 eV, HSE06 with the coupling was 0.2 eV narrower than measured on average, and it can be 1 eV narrower in an ionic crystal."], "caution": "Some of these results are doubtful; see the notes after them.", "values": {"band_gap_eV": 0.13, "gap_type": "indirect", "valence_top_at": "Γ", "conduction_bottom_at": "L", "least_direct_gap_eV": 0.57, "least_direct_gap_at": "M", "band_gap_with_spin_orbit_eV": 0.0}, "structure": {"cell": {"a": 11.712, "c": 4.684}, "sites": [["Ba", "2d", "1/3", "2/3", 0.2422], ["Mg", "6g", 0.0508, 0.4279, 0.7499], ["Mg", "6g", 0.1137, 0.2581, 0.2409], ["Sn", "1a", 0, 0, 0], ["Sn", "6g", 0.1157, 0.7039, 0.7438]], "relaxed_in": "r²SCAN", "starting_structure": "a calculated one from the Alexandria database"}, "ground_state": {"method": "r²SCAN", "program": "dft", "energy_above_hull_meV_per_atom": 0, "band_gap_eV": 0.11, "band_gap_with_spin_orbit_eV": 0.0, "magnetic_order": "none"}, "notes_on_the_results": {"notes": ["With the coupling, any gap is under 0.05 eV.", "The remaining notes are on the crystal's structure and ground state.", "Spin–orbit coupling takes the ground state's density of states at the Fermi level from 0.00 to 0.03 per eV per atom."], "on_the_method": {"known_error": "In our tests on 27 semiconductors to which it gave under 1 eV, HSE06 missed the measured gap by 0.2 eV on average."}}, "run_times": {"this_property": ["HSE06 single point with band energies, 2 runs (21 atoms, 36 k-points): 43 s (bands at 3 k-points) and 61 s (bands at 7 k-points) on 32 vCPUs (AMD EPYC).", "HSE06 single point with band energies, 2 runs (21 atoms, 20 k-points): 49 s (bands at 3 k-points) and 59 s (bands at 10 k-points) on 16 vCPUs (AMD EPYC).", "HSE06 single point (21 atoms, 16 k-points): 25 s on 16 vCPUs (AMD EPYC).", "HSE06+SOC single point (21 atoms, 16 k-points): 8.0 min on 32 vCPUs (AMD EPYC).", "HSE06+SOC single point with band energies (21 atoms, 20 k-points, bands at 1 k-point): 6.5 min on 16 vCPUs (AMD EPYC).", "Together these used 7.5 vCPU-hours."]}}